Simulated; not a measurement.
{"formula": "CaMg6ZnO8", "space_group": "P4/mmm", "property": "orbital make-up of the electronic states", "method": {"name": "r²SCAN, with Löwdin's projections of the states", "program": "our DFT code", "known_error": "In our tests on 61 crystals, our DFT code and VASP agreed within 0.05 eV on a centre and 1 point on a share nine times in ten, but another choice of orbitals often changes a share by 10 to 60% of itself, and typically moves a centre by 0.1 eV, or by 0.3 for an early metal's d and 0.7 for a metal's p."}, "notes": ["Our DFT code projects the states on free atoms' orbitals, made orthogonal by Löwdin's method, and our own script averages over energy, so counts and shares are approximate.", "A shell's centre is the mean energy of the middle 80% of its filled states, over all its element's atoms, and its marks are the means around their 10% and 90% points. Its count includes its share of the bonds, so a formally empty shell has one too.", "What a shell has below the lowest energy that is counted, as in the 2s bands of N, O and F, is left out, so its count can be short.", "In our tests against measurement (in arXiv:1505.05245 and arXiv:2007.11150), r²SCAN put the d states of Zn and Cd 1.6 to 3.2 eV too high.", "Energies are from the valence-band top, and states are counted down to −12 eV, or −17 for Zn 3d. A shell may have gaps between its marks, so its centre is a mean and needn't be a level. Weight in a distant band can pull a mark far out, and the centre too.", "The shares of the highest filled and the lowest empty state are means over any states that are degenerate with them. Those within 0.3 eV can differ, since a flatter band nearby can outweigh that state.", "The empty d shell of Ca is projected on for the shares, and not for the counts.", "The d shell of Ca is wide enough to take in part of the neighbours' states, so its weight in the filled states can be too high.", "The remaining notes are on the crystal's structure and ground state.", "The gap in r²SCAN is typically 20 to 30% too narrow, by our tests."], "caution": "Some of these results are doubtful; see the notes after them.", "values": {"filled_shells": {"Zn 3d": {"electrons_per_atom": 10.0, "centre_eV": -5.05, "lower_mark_eV": -5.6, "upper_mark_eV": -3.0}, "O 2p": {"electrons_per_atom": 5.5, "centre_eV": -2.49, "lower_mark_eV": -4.5, "upper_mark_eV": -1.1}}, "shares_within_0.3_eV_of_the_valence_band_top_percent": {"O 2p": 80, "Zn 3d": 18, "the rest": 2}, "shares_within_0.3_eV_of_the_conduction_band_bottom_percent": {"O 2p": 8, "the rest": 91}, "shares_of_the_highest_filled_state_percent": {"O 2p": 80, "Zn 3d": 19, "the rest": 1}, "shares_of_the_lowest_empty_state_percent": {"O 2p": 4, "the rest": 95}}, "structure": {"cell": {"a": 4.323, "c": 8.563}, "sites": [["Ca", "1a", 0, 0, 0], ["Mg", "1b", 0, 0, 0.5], ["Mg", "1d", 0.5, 0.5, 0.5], ["Mg", "4i", 0, 0.5, 0.2562], ["Zn", "1c", 0.5, 0.5, 0], ["O", "2e", 0, 0.5, 0.5], ["O", "2f", 0, 0.5, 0], ["O", "2g", 0, 0, 0.2647], ["O", "2h", 0.5, 0.5, 0.2532]], "relaxed_in": "r²SCAN", "starting_structure": "a calculated one from the Alexandria database"}, "ground_state": {"method": "r²SCAN", "program": "our DFT code", "energy_above_hull_meV_per_atom": 84, "magnetic_order": "none"}, "notes_on_the_results": {"notes": ["The rest of the states lies in shells that aren't named, such as most elements' outer s, or in no orbital, as between the atoms. At the conduction-band bottom it is so large that the named shells are a poor description. Most metals' empty p shells aren't projected on, so their neighbours' counts and shares take in part of that weight.", "The remaining notes are on the crystal's structure and ground state.", "Learned potentials relaxed some other structures of this formula and put them higher, and DFT didn't calculate them, so one may still be lower."]}, "run_times": {"this_property": ["Our DFT code, r²SCAN single point with density of states, 2 runs (16 atoms, 108 k-points, 1,183-point k-mesh for the density of states): 10 s each on 16 vCPUs (AMD EPYC).", "Of these, the runs added for the analysis of the shells (methods run: r²SCAN) used 2.7 vCPU-minutes.", "Of these, the runs added for the analysis of the band edges (methods run: r²SCAN) used 2.7 vCPU-minutes.", "A calculation may also rest on runs that weren't added for it."]}}